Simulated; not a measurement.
{"formula": "Rb3Ba2RuO6", "space_group": "C2/m", "property": "relaxed structure and formation energy", "method": {"name": "r²SCAN", "program": "dft", "known_error": "On oxides and halides in our tests, it missed measured formation enthalpies by 0.07 eV per atom and volumes by 1% on average. Its competing phases and elements may have used any of our builds. Put on one zero, their energies agreed within 0.13 meV per atom in nine of ten, but about one magnetic run in fifty ended in another state."}, "notes": ["A learned potential took the relaxation's first steps, and DFT finished it. No distortion of lower symmetry was looked for, except any that an order of spins or orbitals brings, so the crystal may be unstable against one.", "The hull is built from a list of measured and predicted phases of these elements, in the same method. Most of those were relaxed by a learned potential and then loosely by DFT, which in a few left the potential's cell as it was.", "In our tests the cohesive energies of 22 transition metals missed by 0.4 eV per atom on average, and a compound carries its elements' errors in proportion.", "A label such as Rb1 counts that element's sites, in the structure's order.", "The formation energy is relative to bcc Rb, bcc Ba, hcp Ru and O₂ molecules.", "Our list of phases has no other structure of this formula, so none was compared.", "Its gap is called direct or indirect in the zone of the magnetic cell, which is twice as large as the crystal's primitive cell and folds its bands.", "The calculation leaves out spin–orbit coupling, which is strong on Ru, and can change or remove the moments, and with them the order and any gap.", "r²SCAN can choose the wrong magnetic order, or give one to a crystal that really has none."], "caution": "Some of these results are doubtful; see the notes after them.", "structure": {"cell": {"a": 6.372, "b": 11.056, "c": 6.692, "beta": 108.41}, "sites": [["Rb", "2a", 0, 0, 0], ["Rb", "4g", 0, 0.3395, 0], ["Ba", "4h", 0, 0.1672, 0.5], ["Ru", "2d", 0, 0.5, 0.5], ["O", "4i", 0.2995, 0, 0.6812], ["O", "8j", 0.1902, 0.3704, 0.6811]], "relaxed_in": "r²SCAN", "before_relaxation": {"source": "a calculated one from the Alexandria database", "space_group": "C2/m", "cell": {"a": 6.457, "b": 11.223, "c": 6.793, "beta": 108.31}, "sites": [["Rb", "2a", 0, 0, 0], ["Rb", "4g", 0, 0.3424, 0], ["Ba", "4h", 0, 0.1673, 0.5], ["Ru", "2d", 0, 0.5, 0.5], ["O", "4i", 0.2976, 0, 0.6813], ["O", "8j", 0.1906, 0.3701, 0.6818]]}}, "values": {"formation_energy_eV_per_atom": -1.868, "energy_above_hull_meV_per_atom": 20, "cohesive_energy_eV_per_atom": 4.34, "band_gap_eV": 1.64, "gap_is_direct": false, "least_direct_gap_eV": 1.67, "density_g_per_cm3": 5.41, "volume_Å3_per_atom": 18.64, "magnetic_order": "antiferromagnetic", "kind_of_order_is_decided_in_this_method": true, "net_moment_μB_per_formula_unit": 0.0, "dimensions_of_bonding": 3, "is_polar": false, "nearest_neighbours_Å": {"Ru–O": 2.02, "Ba–O": 2.65, "Rb–O": 2.76}, "neighbours": {"Rb1": "6 O (4 at 2.80 and 2 at 3.28 Å)", "Rb2": "6 O (2 at 2.76, 2 at 2.79 and 2 at 3.34 Å)", "Ba": "6 O (2 at 2.65 and 4 at 2.66 Å)", "Ru": "6 O at 2.02 Å [RuO₆ octahedron]", "O1": "1 Ru at 2.02 Å, 2 Ba at 2.66 Å and 3 Rb (2 at 2.76 and 1 at 3.28 Å)", "O2": "1 Ru at 2.02 Å, 2 Ba at 2.65 and 2.66 Å and 3 Rb (1 at 2.79, 1 at 2.80 and 1 at 3.34 Å)"}, "shortest_distances_of_other_pairs_Å": {"Rb–Rb": 3.55, "Ba–Ba": 3.68, "Ba–Ru": 3.68, "Rb–Ru": 3.79, "Rb–Ba": 3.82}, "lowest_mixture_of_other_formulas": [{"formula": "Rb4RuO5", "space_group": "P-1", "share_of_atoms": 0.417, "formation_energy_eV_per_atom": -1.461, "structure_is_by_analogy": true}, {"formula": "BaO", "space_group": "Fm-3m", "share_of_atoms": 0.25, "formation_energy_eV_per_atom": -2.759, "structure_is_from": "the Materials Project"}, {"formula": "Rb4RuO4", "space_group": "I4/m", "share_of_atoms": 0.188, "formation_energy_eV_per_atom": -1.358, "structure_is_from": "Alexandria"}, {"formula": "Ba2RuO4", "space_group": "I4/mmm", "share_of_atoms": 0.146, "formation_energy_eV_per_atom": -2.298, "structure_is_from": "the Materials Project"}], "energy_above_that_mixture_meV_per_atom": 20}, "notes_on_the_results": {"notes": ["Through its 6 O, Ba shares edges with 3 Ba and 3 Ru. Through its 6 O, Ru shares edges with 6 Ba. That count leaves out Rb.", "Without a U, the gap in r²SCAN of a compound with moments on an open d shell can be several times too narrow."]}, "run_times": {"relaxation_and_ground_state": ["The learned potential PET-MAD, first guess at the structure, which DFT may not use (12 atoms): 19 s on 4 vCPUs (AMD EPYC).", "r²SCAN single point, 8 runs: from 11 s (12 atoms, 36 k-points, light settings) to 37 s (24 atoms, 20 k-points, spin-polarised, light settings) on 4 vCPUs (Intel Xeon), summing to 3.1 min.", "r²SCAN single point, 4 runs (spin-polarised): from 9 s (24 atoms, 18 k-points, light settings) to 19 s (24 atoms, 96 k-points) on 16 vCPUs (Intel Xeon), summing to 55 s.", "r²SCAN relaxation (12 atoms, 36 k-points, spin-polarised, 5 steps): 17 s on 16 vCPUs (Intel Xeon).", "r²SCAN single point with band energies, 3 runs (24 atoms, 96 k-points, spin-polarised): from 33 s (bands at 25 k-points) to 46 s (bands at 78 k-points) on 16 vCPUs (Intel Xeon), summing to 2.0 min.", "Together these used 65 vCPU-minutes."]}}